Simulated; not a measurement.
{"formula": "Ti3C2Bi", "space_group": "P6_3/mmc", "property": "plasma frequency and Fermi velocity", "method": {"name": "r²SCAN", "program": "The DFT code and BoltzTraP2 26.3.1", "known_error": "In our tests on 28 metals, its plasma frequencies missed the measured ones by 13% in the median and were mostly too high, most of all in the magnets Fe and FeSn, at 1.7 and 2.6 times the measured."}, "notes": ["BoltzTraP2 interpolated the bands from 616 irreducible k-points. The sums over the Fermi surface are at 300 K, without spin–orbit coupling. The plasma frequency is Drude's, unscreened. All electrons are taken to have one mean free path λ, which isn't calculated. Correlations that make electrons heavier are left out."], "values": {"plasma_frequency_eV": 4.86, "rms_fermi_velocity_1e5_m_per_s": 5.14, "resistivity_times_mean_free_path_1e-16_ohm_m2": 12.2, "lowest_plasma_frequency_eV": 2.48, "highest_plasma_frequency_eV": 5.69, "resistivity_times_mean_free_path_along_best_axis_1e-16_ohm_m2": 8.96, "resistivity_times_mean_free_path_along_worst_axis_1e-16_ohm_m2": 43.4}, "structure": {"cell": {"a": 3.213, "c": 18.698}, "sites": [["Ti", "2a", 0, 0, 0], ["Ti", "4f", "1/3", "2/3", 0.1207], ["C", "4f", "1/3", "2/3", 0.5683], ["Bi", "2b", 0, 0, 0.25]], "relaxed_in": "r²SCAN", "starting_structure": "a calculated one from the Open Quantum Materials Database"}, "ground_state": {"method": "r²SCAN", "program": "dft", "energy_above_hull_meV_per_atom": 53, "magnetic_order": "none"}, "notes_on_the_results": {"notes": ["The plasma frequency is 5.69 eV in the ab plane and 2.48 along c, with a root mean square of 4.86. On their own k-mesh, these sums have 0.48 states per eV and atom at the Fermi level.", "The resistivity times λ is 8.96 × 10⁻¹⁶ Ω m² in the ab plane and 43.4 along c, with a harmonic mean of 12.2."]}, "run_times": {"this_property": ["r²SCAN single point with band energies (12 atoms, 432 k-points, bands at 54 k-points): 16 s on 4 vCPUs (AMD EPYC).", "r²SCAN single point with band energies, 6 runs (12 atoms, 432 k-points): from 9 s (bands at 132 k-points) to 20 s (bands at 320 k-points) on 16 vCPUs (AMD EPYC), summing to 89 s.", "BoltzTraP2, band interpolation and Boltzmann transport, 4 runs (12 atoms, 9 bands): from 6 s (54 irreducible k-points) to 10 s (616 irreducible k-points) on 4 vCPUs (AMD EPYC), summing to 30 s.", "Together these used 27 vCPU-minutes."]}}